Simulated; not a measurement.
{"formula": "Gd2Al", "space_group": "Pnma", "property": "relaxed structure and formation energy", "method": {"name": "r²SCAN", "program": "dft", "known_error": "On alloys and other crystals with few anions or none in our tests, it missed measured formation enthalpies by 0.05 eV per atom and volumes by 1.5% on average. Its competing phases and elements may have used one too. Put on one zero, their energies agreed within 0.13 meV per atom in nine of ten, but about one magnetic run in fifty ended in another state."}, "notes": ["A learned potential took the relaxation's first steps, and DFT finished it. No distortion of lower symmetry was looked for, except any that an order of spins or orbitals brings, so the crystal may be unstable against one.", "The hull is built from a list of measured and predicted phases of these elements, in the same method. Most of those were relaxed by a learned potential and then loosely by DFT, which in a few left the potential's cell as it was.", "The states at the Fermi level are averaged over about 0.1 eV.", "A label such as Gd1 counts that element's sites, in the structure's order.", "The formation energy is relative to ferromagnetic hcp Gd and fcc Al.", "r²SCAN can choose the wrong magnetic order in a metal."], "caution": "Some of these results are doubtful; see the notes after them.", "values": {"formation_energy_eV_per_atom": -0.305, "energy_above_hull_meV_per_atom": 40, "cohesive_energy_eV_per_atom": 4.18, "band_gap_eV": 0.0, "states_at_fermi_level_per_eV_per_atom": 0.78, "unenhanced_sommerfeld_coefficient_mJ_per_K2_per_mol_of_atoms": 1.83, "density_g_per_cm3": 6.99, "volume_Å3_per_atom": 27.05, "magnetic_order": "ferromagnetic", "kind_of_order_is_decided_in_this_method": true, "net_moment_μB_per_formula_unit": 15.27, "dimensions_of_bonding": 3, "is_polar": false, "nearest_neighbours_Å": {"Gd–Al": 3.06}, "neighbours": {"Gd1": "6 Al at 3.33 to 3.75 Å and 8 Gd at 3.34 to 3.59 Å", "Gd2": "5 Al at 3.06 to 3.38 Å and 6 Gd at 3.42 to 3.59 Å", "Al": "11 Gd at 3.06 to 3.75 Å"}, "lowest_mixture_of_other_formulas": [{"formula": "Gd3Al2", "space_group": "P4_2/mnm", "share_of_atoms": 0.833, "formation_energy_eV_per_atom": -0.413, "structure_is_by_analogy": true}, {"formula": "Gd", "share_of_atoms": 0.167}], "energy_above_that_mixture_meV_per_atom": 40}, "measured": ["Measured: density 7.116 g/cm³ (X-ray density)."], "structure": {"cell": {"a": 6.646, "b": 5.271, "c": 9.263}, "sites": [["Gd", "4c", 0.0037, 0.25, 0.2304], ["Gd", "4c", 0.2291, 0.25, 0.5823], ["Al", "4c", 0.2382, 0.25, 0.9129]], "relaxed_in": "r²SCAN", "before_relaxation": {"source": "a calculated one from the Open Quantum Materials Database", "space_group": "Pnma", "cell": {"a": 6.608, "b": 5.141, "c": 9.586}, "sites": [["Gd", "4c", 0.0268, 0.25, 0.2082], ["Gd", "4c", 0.1887, 0.25, 0.5738], ["Al", "4c", 0.2088, 0.25, 0.8973]]}}, "notes_on_the_results": {"notes": ["Another structure of this formula, one built by analogy with a form of Gd₂In, in space group P6_3/mmc, lies 2 meV per atom above the crystal, which counts as a tie, and has nearly the same volume."]}, "run_times": {"relaxation_and_ground_state": ["r²SCAN single point (12 atoms, 36 k-points, spin-polarised): 22 s on 4 vCPUs (AMD EPYC).", "r²SCAN single point, 20 runs (spin-polarised): from 12 s (12 atoms, 144 k-points, light settings) to 56 s (24 atoms, 144 k-points) on 16 vCPUs (AMD EPYC), summing to 8.4 min.", "r²SCAN relaxation, 3 runs (spin-polarised): from 34 s (12 atoms, 120 k-points, 7 steps) to 57 s (24 atoms, 60 k-points, 5 steps) on 16 vCPUs (AMD EPYC), summing to 2.1 min.", "r²SCAN single point with band energies (12 atoms, 288 k-points, bands at 150 k-points, spin-polarised): 48 s on 16 vCPUs (AMD EPYC).", "Together these used 3.1 vCPU-hours."]}}